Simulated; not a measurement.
{"formula": "KIO4", "space_group": "I4_1/a", "property": "dielectric response", "method": {"name": "r²SCAN perturbation theory, at 0 K", "program": "dft", "known_error": "In our tests against measurements, in r²SCAN, electronic permittivities of main-group and closed-shell compounds were typically 4% too high (65 crystals), and static ones under 20 were 4% off (85, mostly measured at room temperature)."}, "notes": ["The indices and the reflectance, at normal incidence, hold well below the gap and above the vibrations, and the polarisability is by Clausius and Mossotti's relation. A single permittivity is a mean over directions, and the single index and the reflectance follow from the mean electronic permittivity. The principal indices are listed lowest first, and the birefringence is their spread.", "Tensors have x along a and y in the plane of a and b, and a Born tensor is that of the atom at its site's listed position, with a row for each direction of the field.", "The listed frequencies are harmonic, at Γ and transverse, with each degenerate set given once. Stability away from Γ wasn't calculated.", "The values leave out spin–orbit coupling.", "The remaining notes are on the crystal's structure and ground state.", "The gap in r²SCAN is typically 20 to 30% too narrow, by our tests."], "values": {"static_permittivity": 5.74, "electronic_permittivity": 2.64, "ionic_permittivity": 3.09, "refractive_index": 1.63, "principal_refractive_indices": [1.615, 1.615, 1.647], "birefringence": 0.032, "reflectance_below_the_gap": 0.057, "electronic_polarisability_Å3_per_formula_unit": 8.71, "static_permittivity_tensor": [[5.93, 0, 0], [0, 5.93, 0], [0, 0, 5.35]], "electronic_permittivity_tensor": [[2.61, 0, 0], [0, 2.61, 0], [0, 0, 2.71]], "born_charges_e": [{"site": "K", "mean": 1.31, "tensor": [[1.34, -0.06, 0], [0.06, 1.34, 0], [0, 0, 1.24]]}, {"site": "I", "mean": 3.42, "tensor": [[3.22, 0.11, 0], [-0.11, 3.22, 0], [0, 0, 3.83]]}, {"site": "O", "mean": -1.18, "tensor": [[-1.07, 0.2, -0.25], [0.23, -1.21, 0.24], [-0.22, 0.28, -1.27]]}], "infrared_active_frequencies_cm-1": [100, 131, 138, 246, 301, 320, 839, 851], "permittivity_that_each_adds": [1.08, 0.36, 0.61, 0.33, 0.39, 0.11, 0.08, 0.13], "other_optical_frequencies_cm-1": [70, 92, 119, 144, 146, 147, 175, 271, 289, 302, 329, 340, 810, 813, 845, 859], "highest_polar_longitudinal_frequency_cm-1": 884}, "measured": ["The measured refractive index is 1.648, for light polarised along c, on a powder (Swanson et al., NBS Circular 539, 1957).", "The measured refractive index is 1.619, for light polarised in the basal plane, on a powder (Swanson et al., NBS Circular 539, 1957).", "An index that is measured with visible or near-infrared light lies above its long-wavelength limit, and the more so the nearer the light is to the gap.", "Measured: refractive index 1.6205 (tetragonal, at 589 nm).", "Measured: static permittivity 5.09 (scheelite structure, polycrystal, 298 K)."], "structure": {"origin_choice": 2, "cell": {"a": 5.746, "c": 12.481}, "sites": [["K", "4a", 0, 0.25, 0.125], ["I", "4b", 0, 0.25, 0.625], ["O", "16f", 0.1334, 0.0314, 0.7046]], "relaxed_in": "r²SCAN", "starting_structure": "a calculated one from the Materials Project"}, "ground_state": {"method": "r²SCAN", "program": "dft", "energy_above_hull_meV_per_atom": 78, "magnetic_order": "none"}, "notes_on_the_results": {"notes": ["Of the 3.09 that the ions add to the mean permittivity, 1.08 comes from the vibration at 100 cm⁻¹ (kinetic energy 81% O and 18% K), 0.61 from that at 138 cm⁻¹ (65% K, 25% O and 10% I) and 0.39 from that at 301 cm⁻¹ (81% O and 18% I). The polar vibrations' mean frequency, weighted by what each adds and taken over inverse squares, is 134 cm⁻¹.", "The lowest optical vibration's kinetic energy is 66% I, 22% O and 12% K, and the highest one's 84% O and 16% I.", "The structure's symmetry forbids piezoelectricity."]}, "run_times": {"this_property": ["r²SCAN DFPT Γ-point phonons, permittivity and Born charges with their ground state (12 atoms, 4×4×4 k-mesh, further k-points of its own for the field's response): 17 s on 16 vCPUs (AMD EPYC)."]}}